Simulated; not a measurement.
{"formula": "SrZn2", "space_group": "Imma", "property": "surface energy and work function", "of": {"face": "(0 1 1)", "termination": "Sr, with Zn at 0.20 Å beneath it as cut"}, "method": {"name": "r²SCAN on a slab", "program": "dft", "known_error": "In our r²SCAN tests, work functions were 0.2 eV too low on average and up to 0.7 (37 faces of 16 crystals), and five elements' mean surface energies within 21% of measurement; compounds' are untested."}, "notes": ["The surface stress is rough: in our test on one face of a metal, it went from 0.8 to 1.9 N/m with the mesh and the thickness.", "The cut breaks 23.3 Sr–Zn (3.28 to 3.52 Å), 7.8 Sr–Sr (3.81 Å) and 3.9 Zn–Zn (2.71 Å) bonds per nm², for the two new faces together.", "The slab is bare and stoichiometric. A learned potential (PET-OMat) chose its cut and starting positions, from which r²SCAN relaxed it. A reconstruction may have been missed, and no other thickness was tried."], "values": {"surface_energy_J_per_m2": 0.54, "work_function_eV": 2.35, "tensile_surface_stress_averaged_over_directions_N_per_m": 0.9, "outer_atoms_move_out_from_slab_middle_A": {"Sr": 0.11}}, "structure": {"cell": {"a": 4.753, "b": 7.712, "c": 7.637}, "sites": [["Sr", "4e", 0, 0.25, 0.0548], ["Zn", "8h", 0, 0.0703, 0.6624]], "relaxed_in": "r²SCAN", "starting_structure": "a measured one from the Crystallography Open Database", "slab": {"atoms": 18, "thickness_A": 16.3, "surface_cell": {"a": 4.75, "b": 5.92, "gamma": 66.4}}}, "ground_state": {"method": "r²SCAN", "program": "dft", "energy_above_hull_meV_per_atom": 0, "magnetic_order": "none"}, "notes_on_the_results": {"notes": ["Another cut of this face gives 0.81 J/m²."]}, "run_times": {"this_property": ["The learned potential PET-OMat, first guess at the structure, which DFT may not use (6 atoms): 11 s on 4 vCPUs (AMD EPYC).", "The learned potential PET-OMat, screening and relaxations of candidate slabs, 3 runs (at most 112 atoms): from 31 s (1 face) to 3.2 min (12 faces) on 16 vCPUs, summing to 4.2 min.", "r²SCAN relaxation in a fixed cell, 7 runs (cell with vacuum): from 20 s (18 atoms, 64 k-points, 5 steps) to 5.7 min (48 atoms, 28 k-points, 11 steps) on 16 vCPUs (AMD EPYC), summing to 14 min.", "r²SCAN single point, 13 runs: from 15 s (6 atoms, 12×12×12 k-mesh) to 3.5 min (48 atoms, 50 k-points, cell with vacuum) on 16 vCPUs (AMD EPYC), summing to 14 min.", "Together these used 8.5 vCPU-hours.", "These runs were for 7 cuts of its faces together."]}}